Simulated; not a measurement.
{"material": "Y₂In on β-Ga₂O₃(100)", "family": "contacts to zinc oxide and gallium oxide", "design": {"semiconductor": "beta-Ga2O3", "face": "(100)", "contact": "Y2In"}, "name": "Y₂In on β-Ga₂O₃(100)", "semiconductor": "beta-Ga2O3", "semiconductor_face": "(100)", "contact": "Y2In", "contact_structure": "relaxed from COD 1539401", "contact_space_group": "P6_3/mmc", "spin": "none, so any magnetic order is left out", "terminating_element": null, "segregated_element": null, "method": "Periodic cells of alternating semiconductor and contact, each with two interfaces and its own orientation of the contact, which takes the strain. The learned potential PET-MAD chose each cell's endings and arrangement. The DFT code then relaxed all but the semiconductor's middle in r²SCAN (with that build's own PAW datasets, at 540 eV). That build's own runs of the bulk crystals set its energies and levels against tables of the crystals' lattices, energies of formation and HSE06 band edges. Those tables and the comparison with measurements were made beforehand, with older builds of the DFT code. The potential searched the cell twice, on slabs with 6 and with 12 Å of the contact, and the first structure was kept unless the second was over 0.02 J/m² lower by that potential. A barrier joins r²SCAN's Fermi level to the bulk's HSE06 band edges through the electrostatic potential in that middle. It and the interface energy are means of the cell's two interfaces. The interface energy is against the bulk semiconductor and the strained contact, whose strain energy is the learned potential's, at the chemical potentials given, which are in the middle of any range that is left free, and against the pure element for any added atoms. That with no reservoir has each cell at the potentials that favour it least, of those that the two crystals allow. A relaxation has settled once its forces are under 0.12 eV/Å and the next step promises under 0.03 eV, or once they are under 0.35 eV/Å and two steps have gained under 0.03 eV.", "check_against_measurements": {"summary": "This method failed its comparison with measurements on such contacts. Against published electron barriers of 28 contacts on ZnO and β-Ga₂O₃, it was 0.57 eV off (root mean square), and 0.28 eV too low on average. The difference between two contacts was 0.75 eV off, which is worse than the 0.25 eV of predicting none, as it makes barriers vary with the metal far more than measured ones do. Compounds and interface energies are unchecked. That comparison came before the search was made to favour stoichiometric faces, and a rerun of most of its cases was still worse than predicting none. The calculated gaps of ZnO and β-Ga₂O₃ are only 2.50 and 4.19 eV, against a measured 3.35 (as quoted in Allen's thesis, University of Canterbury, 2008) and 4.88 (as quoted by Mock et al., Physical Review B 96, 245205, 2017), so hole barriers are probably too low. So these values are this method's, and aren't known to be a real contact's.", "properties": {}}, "notes": ["every interface is clean and at 0 K; the search lets the outer 3 to 4 Å of each crystal mix, which for a reactive metal can take up most or all of the contact, as that may be only 11 Å thick", "the search is short and can miss the lowest arrangement, and the barriers have no image lowering or band bending", "the k-mesh is shifted to leave out the zone's centre, so states at a band's very edge aren't sampled; a negative barrier means that the Fermi level lies in the band, and its size is rough", "in choosing the cells, any more or less O than a stoichiometric face has was priced at whichever end of the semiconductor's range of chemical potentials favours it least"], "caution": "Some of these results are doubtful; see the notes after them.", "electron_barrier_eV": 0.09, "hole_barrier_eV": 4.1, "hse06_band_gap_eV": 4.19, "interface_energy_J_per_m2": -5.3, "interface_energy_with_no_reservoir_J_per_m2": -3.29, "values_are": "means over the cells", "cells_without_a_result": 0, "barrier_standard_error_eV": 0.27, "barrier_standard_error_is": "from the 0.27 eV by which such a contact's cells usually scatter", "chemical_potentials_against_the_elements_eV": {"Ga": -2.61, "O": -1.74, "Y": -0.38, "In": -0.76}, "cells": [{"contact_face": "(10-10)", "contact_strains_percent": [2.9, -6.2], "area_angstrom2": 70.6, "formula": "Ga69In12O113Y27", "electron_barrier_eV": 0.09, "hole_barrier_eV": 4.1, "interface_energy_J_per_m2": -5.3, "rough_electron_barriers_at_the_semiconductors_upper_and_lower_faces_from_the_field_in_its_middle_eV": [0.18, -0.01], "k_mesh": [4, 4, 1], "largest_force_eV_per_angstrom": 0.065, "relaxation_settled": true, "thickest_mixed_layer_angstrom": 4.8, "contact_atoms": 39, "contact_atoms_over_3.6_angstrom_from_the_semiconductors": 11, "structure_from_the_learned_potential": {"lattice_angstrom": [[3.038, 5.808, 0.0], [-9.115, 5.808, 0.0], [-2.96, 3.781, 43.018]], "species": ["In", "In", "Y", "Y", "In", "Ga", "In", "O", "O", "O", "Ga", "Y", "Y", "Y", "Y", "O", "O", "Y", "O", "O", "O", "O", "O", "O", "O", "O", "O", "O", "Ga", "O", "Ga", "Ga", "Ga", "Ga", "Ga", "Ga", "Ga", "O", "O", "O", "O", "O", "O", "O", "O", "Ga", "Ga", "Ga", "Ga", "Ga", "Ga", "Ga", "Ga", "O", "O", "O", "O", "O", "O", "O", "O", "O", "O", "O", "O", "O", "O", "O", "O", "Ga", "Ga", "Ga", "Ga", "Ga", "Ga", "Ga", "Ga", "O", "O", "O", "O", "O", "O", "O", "O", "Ga", "Ga", "Ga", "Ga", "Ga", "Ga", "Ga", "Ga", "O", "O", "O", "O", "O", "O", "O", "O", "O", "O", "O", "O", "O", "O", "O", "O", "Ga", "Ga", "Ga", "Ga", "Ga", "Ga", "Ga", "Ga", "O", "O", "O", "O", "O", "O", "O", "O", "Ga", "Ga", "Ga", "Ga", "Ga", "Ga", "Ga", "Ga", "O", "O", "O", "O", "O", "O", "O", "O", "O", "O", "O", "O", "O", "O", "Ga", "Ga", "Ga", "O", "Ga", "O", "Ga", "Ga", "Ga", "Ga", "O", "O", "O", "O", "O", "O", "O", "O", "Ga", "Ga", "Ga", "Ga", "O", "Ga", "Ga", "Ga", "O", "Ga", "O", "O", "O", "O", "O", "O", "Y", "O", "O", "O", "O", "Y", "O", "Ga", "Y", "Y", "O", "O", "Y", "O", "Y", "O", "In", "Ga", "Y", "In", "Ga", "Y", "In", "In", "Y", "Y", "Y", "Y", "Y", "Y", "In", "In", "In", "In", "Y", "Y", "Y", "Y", "Y", "Y"], "cartesian_positions_angstrom": [[0.224, 3.962, -17.59], [-3.677, 5.809, -17.084], [-0.397, 0.627, -16.639], [-3.063, 8.909, -16.701], [-6.586, 8.404, -16.361], [-0.724, 6.343, -16.058], [-2.524, 3.1, -16.241], [-0.121, 0.322, -14.552], [-3.462, 9.044, -14.512], [-0.2, 6.006, -14.272], [-7.629, 8.6, -13.986], [-4.608, 7.281, -13.625], [-4.831, 10.643, -13.51], [-4.58, 4.042, -13.587], [-1.666, 1.354, -13.373], [-3.24, 5.708, -13.444], [-5.995, 5.715, -13.406], [-1.425, 4.72, -13.108], [-0.02, 2.918, -12.927], [-6.083, 8.869, -12.898], [-2.901, 3.0, -12.733], [-4.488, 7.452, -11.178], [-4.524, 10.088, -11.125], [-4.672, 4.195, -11.112], [-1.503, 1.521, -11.048], [-7.588, 7.403, -11.04], [1.501, 4.273, -10.99], [-1.578, 7.41, -11.012], [-6.136, 8.762, -10.932], [-1.456, 4.285, -10.909], [0.066, 2.893, -10.868], [-3.07, 2.859, -10.835], [-3.057, 8.712, -10.677], [-4.572, 5.835, -10.153], [-7.569, 5.848, -10.04], [1.534, 5.794, -9.957], [-1.53, 5.875, -9.925], [-6.036, 5.836, -9.055], [-3.115, 5.866, -9.04], [-9.072, 5.837, -9.004], [-6.052, 8.7, -8.989], [0.011, 5.929, -8.966], [0.0, 2.877, -8.949], [-3.056, 2.922, -8.944], [-3.052, 8.715, -8.842], [1.534, 2.916, -7.908], [-1.514, 2.92, -7.884], [-4.603, 8.739, -7.825], [-4.539, 2.937, -7.811], [-6.075, 5.755, -7.049], [-3.053, 5.756, -7.043], [-6.07, 11.564, -7.038], [0.007, 5.736, -7.024], [1.531, 4.533, -7.055], [-1.531, 4.55, -7.066], [-4.555, 10.357, -7.007], [-4.557, 4.547, -6.984], [-7.577, 7.153, -6.924], [-1.514, 1.346, -6.91], [-1.526, 7.144, -6.906], [-4.572, 7.147, -6.899], [-3.032, 5.959, -5.076], [0.003, 5.954, -5.078], [-6.082, 5.961, -5.072], [-0.002, 0.153, -5.077], [-3.038, 8.578, -4.931], [-3.038, 2.77, -4.931], [-6.076, 8.578, -4.931], [-0.0, 2.77, -4.931], [-1.519, 7.369, -4.864], [-1.519, 1.561, -4.864], [-4.557, 7.369, -4.864], [-7.596, 7.369, -4.864], [-3.038, 4.38, -4.054], [-0.0, 4.38, -4.054], [-6.076, 4.38, -4.054], [-6.076, 10.188, -4.054], [-1.519, 4.423, -3.02], [1.519, 4.423, -3.02], [-4.557, 4.423, -3.02], [-4.557, 10.231, -3.02], [-1.519, 7.234, -2.931], [-1.519, 1.426, -2.931], [-4.557, 7.234, -2.931], [-7.596, 7.234, -2.931], [-0.0, 7.276, -1.897], [-0.0, 1.469, -1.897], [-3.038, 7.276, -1.897], [-6.076, 7.276, -1.897], [-1.519, 4.288, -1.087], [1.519, 4.288, -1.087], [-4.557, 4.288, -1.087], [-4.557, 10.096, -1.087], [0.0, 3.079, -1.02], [-6.076, 8.886, -1.02], [-3.038, 3.079, -1.02], [-3.038, 8.886, -1.02], [-0.0, 5.69, -0.913], [-6.076, 11.498, -0.913], [-3.038, 5.69, -0.913], [-6.076, 5.69, -0.913], [-1.519, 4.504, 0.913], [1.519, 4.504, 0.913], [-4.557, 4.504, 0.913], [-4.557, 10.312, 0.913], [-1.519, 7.116, 1.02], [-1.519, 1.308, 1.02], [-4.557, 7.116, 1.02], [-7.596, 7.116, 1.02], [-0.0, 5.907, 1.087], [-0.0, 0.099, 1.087], [-3.038, 5.907, 1.087], [-6.076, 5.907, 1.087], [-1.519, 2.918, 1.897], [1.519, 2.918, 1.897], [-4.557, 2.918, 1.897], [-4.557, 8.726, 1.897], [-0.0, 2.961, 2.931], [-6.076, 8.769, 2.931], [-3.038, 2.961, 2.931], [-3.038, 8.769, 2.931], [-0.0, 5.772, 3.02], [-6.076, 11.58, 3.02], [-3.038, 5.772, 3.02], [-6.076, 5.772, 3.02], [1.519, 5.814, 4.054], [-7.596, 5.814, 4.054], [-1.519, 5.814, 4.054], [-4.557, 5.814, 4.054], [-0.0, 2.826, 4.864], [-6.076, 8.634, 4.864], [-3.038, 2.826, 4.864], [-3.038, 8.634, 4.864], [-7.596, 7.424, 4.931], [-4.557, 7.424, 4.931], [-1.519, 1.616, 4.931], [-1.519, 7.424, 4.931], [1.52, 4.241, 5.077], [-4.564, 10.048, 5.076], [-1.521, 4.241, 5.076], [-4.548, 4.242, 5.075], [-3.046, 8.848, 6.889], [0.008, 3.032, 6.909], [-6.091, 8.863, 6.917], [-3.024, 3.053, 6.921], [0.014, 5.673, 7.011], [-6.094, 5.685, 7.011], [-4.586, 4.466, 7.009], [-1.49, 4.449, 7.02], [-4.564, 10.27, 7.03], [-6.085, 11.48, 7.09], [1.518, 4.45, 7.039], [-3.032, 5.64, 7.132], [0.02, 7.273, 7.873], [-6.098, 7.284, 7.895], [-3.041, 7.299, 7.915], [0.007, 1.485, 7.945], [-4.581, 7.347, 8.96], [-4.649, 4.268, 8.941], [-1.488, 7.346, 8.963], [-1.418, 4.288, 8.978], [-4.538, 10.117, 8.984], [-1.531, 1.513, 9.011], [-7.59, 7.325, 9.025], [1.486, 4.323, 9.019], [-3.043, 4.298, 9.742], [-6.074, 10.101, 9.942], [-6.1, 4.363, 10.042], [0.024, 4.402, 10.097], [-3.065, 5.937, 10.684], [-1.504, 7.327, 10.874], [-4.614, 7.277, 10.893], [-1.54, 1.492, 10.934], [-9.081, 5.875, 10.966], [-7.512, 7.253, 10.975], [-6.073, 5.91, 11.04], [0.007, 5.997, 11.07], [-3.069, 2.97, 11.106], [-6.045, 8.633, 11.102], [-3.046, 8.643, 11.159], [-0.029, 2.818, 11.155], [-3.089, 5.062, 12.668], [-1.727, 6.924, 12.811], [-4.456, 6.958, 12.888], [-1.307, 1.355, 12.942], [-7.694, 7.134, 12.996], [-6.027, 11.061, 13.112], [1.206, 4.216, 13.298], [0.028, 2.763, 13.165], [-3.018, 8.529, 13.569], [-0.029, 6.001, 13.745], [-1.478, 4.128, 13.869], [-4.506, 4.259, 14.087], [-5.972, 6.282, 14.263], [-4.319, 10.246, 14.289], [-2.878, 3.564, 15.558], [-0.212, 7.269, 15.531], [1.217, 3.499, 16.123], [-0.002, 0.931, 16.336], [-4.768, 9.92, 16.473], [-3.32, 7.059, 16.617], [-5.053, 4.908, 17.459], [0.199, 6.224, 17.347], [-6.472, 7.152, 17.531], [-1.009, 2.908, 18.066], [-2.613, 5.262, 19.069], [1.579, 3.285, 19.827], [-5.004, 2.768, 19.278], [0.293, 0.264, 19.466], [-1.628, 2.879, 21.072], [-5.556, 6.116, 20.466], [0.026, 5.881, 20.84], [-4.521, 9.286, 21.078], [-3.876, 4.389, 22.555], [0.794, 1.787, 22.632], [-2.44, 7.14, 22.306], [2.352, 4.954, 22.755], [-5.49, 7.654, 23.665], [-0.401, 4.23, 24.302], [-6.61, 4.601, 24.137], [-2.714, 1.84, 24.048]]}, "structure_relaxed_in_r2scan": {"lattice_angstrom": [[3.038, 5.808, 0.0], [-9.115, 5.808, 0.0], [-3.133, 3.756, 42.883]], "species": ["In", "In", "Y", "Y", "In", "Ga", "In", "O", "O", "O", "Ga", "Y", "Y", "Y", "Y", "O", "O", "Y", "O", "O", "O", "O", "O", "O", "O", "O", "O", "O", "Ga", "O", "Ga", "Ga", "Ga", "Ga", "Ga", "Ga", "Ga", "O", "O", "O", "O", "O", "O", "O", "O", "Ga", "Ga", "Ga", "Ga", "Ga", "Ga", "Ga", "Ga", "O", "O", "O", "O", "O", "O", "O", "O", "O", "O", "O", "O", "O", "O", "O", "O", "Ga", "Ga", "Ga", "Ga", "Ga", "Ga", "Ga", "Ga", "O", "O", "O", "O", "O", "O", "O", "O", "Ga", "Ga", "Ga", "Ga", "Ga", "Ga", "Ga", "Ga", "O", "O", "O", "O", "O", "O", "O", "O", "O", "O", "O", "O", "O", "O", "O", "O", "Ga", "Ga", "Ga", "Ga", "Ga", "Ga", "Ga", "Ga", "O", "O", "O", "O", "O", "O", "O", "O", "Ga", "Ga", "Ga", "Ga", "Ga", "Ga", "Ga", "Ga", "O", "O", "O", "O", "O", "O", "O", "O", "O", "O", "O", "O", "O", "O", "Ga", "Ga", "Ga", "O", "Ga", "O", "Ga", "Ga", "Ga", "Ga", "O", "O", "O", "O", "O", "O", "O", "O", "Ga", "Ga", "Ga", "Ga", "O", "Ga", "Ga", "Ga", "O", "Ga", "O", "O", "O", "O", "O", "O", "Y", "O", "O", "O", "O", "Y", "O", "Ga", "Y", "Y", "O", "O", "Y", "O", "Y", "O", "In", "Ga", "Y", "In", "Ga", "Y", "In", "In", "Y", "Y", "Y", "Y", "Y", "Y", "In", "In", "In", "In", "Y", "Y", "Y", "Y", "Y", "Y"], "cartesian_positions_angstrom": [[0.173, 4.049, -17.416], [-3.583, 5.802, -16.95], [-0.402, 0.717, -16.682], [-2.985, 8.85, -16.754], [-6.612, 8.564, -16.34], [-0.717, 6.432, -16.002], [-2.508, 3.123, -16.189], [-0.107, 0.45, -14.588], [-3.431, 8.964, -14.548], [-0.207, 6.018, -14.203], [-7.668, 8.674, -14.006], [-4.697, 7.214, -13.775], [-4.855, 10.574, -13.834], [-4.637, 3.997, -13.543], [-1.657, 1.344, -13.367], [-3.319, 5.695, -13.347], [-6.078, 5.657, -13.36], [-1.479, 4.703, -13.176], [-0.022, 2.942, -12.872], [-6.069, 8.883, -12.911], [-2.94, 2.968, -12.702], [-4.505, 7.447, -11.119], [-4.52, 10.051, -11.042], [-4.676, 4.188, -11.038], [-1.504, 1.533, -11.002], [-7.575, 7.431, -10.962], [1.521, 4.268, -10.932], [-1.591, 7.431, -10.928], [-6.104, 8.767, -10.961], [-1.466, 4.291, -10.914], [0.077, 2.913, -10.879], [-3.078, 2.865, -10.825], [-3.082, 8.71, -10.637], [-4.577, 5.84, -10.136], [-7.568, 5.838, -10.049], [1.538, 5.804, -9.942], [-1.534, 5.864, -9.932], [-6.044, 5.833, -9.014], [-3.11, 5.849, -9.002], [-9.067, 5.848, -8.968], [-6.048, 8.707, -8.946], [0.004, 5.907, -8.936], [-0.005, 2.899, -8.923], [-3.049, 2.928, -8.906], [-3.053, 8.711, -8.787], [1.534, 2.919, -7.917], [-1.51, 2.926, -7.876], [-4.608, 8.745, -7.808], [-4.535, 2.94, -7.805], [-6.076, 5.752, -7.054], [-3.053, 5.75, -7.045], [-6.068, 11.56, -7.038], [0.008, 5.728, -7.022], [1.531, 4.525, -7.004], [-1.531, 4.54, -6.999], [-4.556, 10.354, -6.943], [-4.557, 4.541, -6.934], [-7.582, 7.159, -6.888], [-1.514, 1.348, -6.876], [-1.522, 7.144, -6.869], [-4.571, 7.145, -6.861], [-3.032, 5.966, -5.042], [0.005, 5.961, -5.046], [-6.082, 5.969, -5.038], [-0.005, 0.161, -5.044], [-3.038, 8.578, -4.931], [-3.038, 2.77, -4.931], [-6.076, 8.578, -4.931], [0.0, 2.77, -4.931], [-1.519, 7.369, -4.864], [-1.519, 1.561, -4.864], [-4.557, 7.369, -4.864], [-7.596, 7.369, -4.864], [-3.038, 4.38, -4.054], [0.0, 4.38, -4.054], [-6.076, 4.38, -4.054], [-6.076, 10.188, -4.054], [-1.519, 4.423, -3.02], [1.519, 4.423, -3.02], [-4.557, 4.423, -3.02], [-4.557, 10.231, -3.02], [-1.519, 7.234, -2.931], [-1.519, 1.426, -2.931], [-4.557, 7.234, -2.931], [-7.596, 7.234, -2.931], [0.0, 7.276, -1.897], [0.0, 1.469, -1.897], [-3.038, 7.276, -1.897], [-6.076, 7.276, -1.897], [-1.519, 4.288, -1.087], [1.519, 4.288, -1.087], [-4.557, 4.288, -1.087], [-4.557, 10.096, -1.087], [0.0, 3.079, -1.02], [-6.076, 8.886, -1.02], [-3.038, 3.079, -1.02], [-3.038, 8.886, -1.02], [0.0, 5.69, -0.913], [-6.076, 11.498, -0.913], [-3.038, 5.69, -0.913], [-6.076, 5.69, -0.913], [-1.519, 4.504, 0.913], [1.519, 4.504, 0.913], [-4.557, 4.504, 0.913], [-4.557, 10.312, 0.913], [-1.519, 7.116, 1.02], [-1.519, 1.308, 1.02], [-4.557, 7.116, 1.02], [-7.596, 7.116, 1.02], [0.0, 5.907, 1.087], [0.0, 0.099, 1.087], [-3.038, 5.907, 1.087], [-6.076, 5.907, 1.087], [-1.519, 2.918, 1.897], [1.519, 2.918, 1.897], [-4.557, 2.918, 1.897], [-4.557, 8.726, 1.897], [0.0, 2.961, 2.931], [-6.076, 8.769, 2.931], [-3.038, 2.961, 2.931], [-3.038, 8.769, 2.931], [0.0, 5.772, 3.02], [-6.076, 11.58, 3.02], [-3.038, 5.772, 3.02], [-6.076, 5.772, 3.02], [1.519, 5.814, 4.054], [-7.596, 5.814, 4.054], [-1.519, 5.814, 4.054], [-4.557, 5.814, 4.054], [0.0, 2.826, 4.864], [-6.076, 8.634, 4.864], [-3.038, 2.826, 4.864], [-3.038, 8.634, 4.864], [-7.596, 7.424, 4.931], [-4.557, 7.424, 4.931], [-1.519, 1.616, 4.931], [-1.519, 7.424, 4.931], [1.525, 4.23, 5.038], [-4.558, 10.039, 5.036], [-1.516, 4.231, 5.037], [-4.543, 4.231, 5.035], [-3.033, 8.84, 6.851], [0.014, 3.026, 6.872], [-6.079, 8.852, 6.87], [-3.018, 3.039, 6.88], [0.022, 5.675, 6.948], [-6.074, 5.678, 6.946], [-4.566, 4.458, 7.004], [-1.478, 4.446, 7.018], [-4.552, 10.272, 7.022], [-6.071, 11.486, 7.023], [1.529, 4.453, 7.035], [-3.018, 5.651, 7.045], [0.041, 7.253, 7.882], [-6.086, 7.265, 7.88], [-3.022, 7.284, 7.906], [0.013, 1.475, 7.958], [-4.563, 7.332, 8.917], [-4.616, 4.275, 8.908], [-1.477, 7.344, 8.93], [-1.411, 4.296, 8.937], [-4.52, 10.091, 8.934], [-1.523, 1.482, 8.987], [-7.565, 7.279, 8.973], [1.511, 4.304, 8.961], [-3.018, 4.277, 9.749], [-6.056, 10.071, 9.907], [-6.082, 4.342, 10.016], [0.05, 4.324, 10.082], [-3.031, 5.926, 10.649], [-1.459, 7.28, 10.871], [-4.604, 7.252, 10.877], [-1.474, 1.464, 11.014], [-9.06, 5.793, 10.958], [-7.545, 7.258, 11.014], [-6.058, 5.919, 10.942], [0.036, 5.96, 10.982], [-3.047, 2.958, 11.094], [-6.031, 8.623, 11.08], [-3.04, 8.623, 11.111], [0.027, 2.698, 10.972], [-3.078, 5.031, 12.666], [-1.675, 6.919, 12.764], [-4.444, 6.93, 12.831], [-1.282, 1.228, 12.955], [-7.616, 6.964, 12.969], [-6.126, 10.863, 13.079], [1.075, 4.052, 13.343], [0.267, 2.389, 13.877], [-3.019, 8.461, 13.568], [-0.064, 5.944, 13.871], [-1.702, 4.417, 14.147], [-4.607, 4.294, 14.002], [-5.935, 6.167, 14.233], [-4.361, 10.168, 14.27], [-3.089, 3.743, 15.637], [-0.334, 7.409, 15.517], [1.45, 4.041, 16.539], [-0.023, 1.182, 16.179], [-4.678, 9.952, 16.465], [-3.398, 7.096, 16.601], [-5.139, 5.077, 17.491], [-0.058, 6.488, 17.408], [-6.533, 7.311, 17.46], [-1.031, 3.132, 17.973], [-2.776, 5.415, 19.16], [1.52, 3.392, 19.782], [-5.13, 2.879, 19.237], [0.097, 0.4, 19.21], [-1.674, 3.0, 21.018], [-5.816, 6.102, 20.552], [-0.029, 6.018, 20.787], [-4.625, 9.261, 21.008], [-3.856, 4.513, 22.611], [0.716, 1.846, 22.588], [-2.448, 7.3, 22.344], [2.308, 5.007, 22.66], [-5.574, 7.697, 23.643], [-0.412, 4.322, 24.29], [-6.657, 4.625, 24.078], [-2.653, 1.875, 23.997]]}}], "notes_on_the_results": {"notes": ["in cell 1 one or more of the contact's atoms have at least four O neighbours, as in their oxide, which the mixed layer's thickness can miss; the barrier is that of this reacted interface", "in cell 1 the two interfaces together hold much more O than the semiconductor's formula gives, as the search could add and remove atoms; a real contact with less O to draw on could have another barrier", "at electron barriers under 0.31 eV the Fermi level is inside r²SCAN's own conduction band, whose electrons may hold the barrier up", "in its cell the two crystals have mixed, so the interface isn't abrupt: the barrier there is that of the mixed layer found, and not of the contact's own crystal and face, and the interface energy includes the heat of that reaction, as far as this thin cell and short search let it go", "the search could add or remove atoms at the chemical potentials given, as if from a reservoir, and the interface energy includes what that gained; had the two crystals been their only source, with pure elements left over, the same cells would give −3.29 J/m², or less if those elements reacted in turn", "the valence edge is the highest level on the k-mesh, without spin–orbit coupling, so the gap and the hole barrier may be a little over this method's converged values"]}, "run_times": ["structure search with the learned potential PET-MAD (225 atoms): 889 s on 16 vCPUs (AMD EPYC).", "structure search with the learned potential PET-MAD (221 atoms): 937 s on 16 vCPUs (AMD EPYC).", "r²SCAN relaxation of a contact's cell (221 atoms): 340 s on 32 vCPUs (Intel Xeon).", "r²SCAN single point of a contact's cell (221 atoms): 244 s on 32 vCPUs (Intel Xeon).", "r²SCAN single point of the bulk semiconductor in the DFT code (10 atoms): 6 s on 16 vCPUs (AMD EPYC).", "r²SCAN single points of the bulk references in the DFT code, 6 runs (1 to 10 atoms): 3 to 25 s each on 8 vCPUs (AMD EPYC, Intel Xeon)."]}